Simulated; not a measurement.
{"formula": "LiGdF4", "space_group": "I4_1/a", "property": "the elastic constants, and the bulk, shear and Young's moduli", "method": {"name": "small strains, starting from the crystal as relaxed in optB88-vdW", "program": "VASP 6.6.1", "run_in": "optB88-vdW", "as_run": ["VASP strained the relaxed crystal, in optB88-vdW."], "in_general": "The cell is strained slightly along each independent direction, its atoms are relaxed, and the elastic constants are read from the stresses, in the ground state's own method and magnetic order. The moduli are Hill's means for a dense polycrystal at 0 K. They say how a perfect crystal gives at first, and nothing of when it yields or breaks. Our DFT code, VASP or ABINIT gives the forces and stresses, and our own scripts fit the constants to them. Outside our DFT code they also relax the atoms, and they correct VASP's stress for its cutoff."}, "notes": ["VASP strained the relaxed crystal, in optB88-vdW."], "structure": {"origin_choice": 2, "cell": {"a": 5.228, "c": 11.012}, "sites": [["Li", "4a", 0, 0.25, 0.125], ["Gd", "4b", 0, 0.25, 0.625], ["F", "16f", 0.1609, 0.0275, 0.7945]], "relaxed_in": "optB88-vdW", "starting_structure": "a calculated one, made by putting other elements into a structure from the Materials Project or the Crystallography Open Database and relaxing it with the learned potential PET-OMat"}, "values": {"bulk_modulus_in_GPa": 81, "shear_modulus_in_GPa": 31, "Young's_modulus_in_GPa": 82}, "notes_on_the_results": {"notes": ["Elastic constants in GPa (atoms relaxed under strains of about 1%, x along a and y in the plane of a and b): C₁₁ = 113, C₁₂ = 54.9, C₁₃ = 62.3, C₃₃ = 154, C₄₄ = 36.5, C₆₆ = 24.4, C₁₆ = 11.7.", "A polycrystal, by Hill's mean: bulk modulus 81.0 GPa, shear modulus 30.7 GPa, Young's modulus 81.8 GPa, Poisson's ratio 0.33."]}, "run_times": {"this_calculation": ["The learned potential PET-OMat, finite-difference Hessian to precondition DFT's relaxation, 5 runs (12 atoms): 9 to 11 s each on 4 vCPUs (Intel Xeon), summing to 49 s.", "VASP, optB88-vdW relaxation in a fixed cell for the elastic constants, 5 runs (12 atoms, 128 k-points, spin-polarised): from 3.7 min (2 steps) to 13 min (3 steps) on 16 vCPUs, summing to 47 min.", "Together these used 13 vCPU-hours."]}}